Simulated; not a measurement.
{"formula": "Co(AsF3)2(AsF6)2", "space_group": "P2_1/c", "property": "magnetic ground state among collinear orders", "method": {"name": "r²SCAN+U+rVV10 (U = 2.3 eV on Co)", "program": "dft", "known_error": "On oxides and halides with a U in our tests, it told rightly whether a magnet has a net moment or is an antiferromagnet in 158 of 184, missed measured ordered moments by 0.3 μB on average, and gave an order to 10 of 11 that really have none. Its competing phases and elements may have used one too. Put on one zero, their energies agreed within 0.13 meV per atom in nine of ten, but about one magnetic run in fifty ended in another state."}, "notes": ["The moments are spins alone, and a site's is that within a sphere whose radius is about 0.4 of its atom's shortest bond.", "This is the lowest state found from nine collinear starts.", "In our tests on five chlorides and bromides, the gap in r²SCAN with a U was up to 1.5 eV too narrow. We have tested no fluoride, whose gap may be several eV too narrow."], "caution": "Some of these results are doubtful; see the notes after them.", "structure": {"cell": {"a": 7.111, "b": 12.17, "c": 9.783, "beta": 133.21}, "sites": [["Co", "2a", 0, 0, 0], ["As", "2b", 0.5, 0, 0], ["As", "2d", 0.5, 0, 0.5], ["As", "4e", 0.0831, 0.2083, 0.5542], ["F", "4e", 0.0239, 0.1581, 0.9465], ["F", "4e", 0.0552, 0.7499, 0.3641], ["F", "4e", 0.2039, 0.0392, 0.2714], ["F", "4e", 0.2143, 0.0447, 0.7843], ["F", "4e", 0.3283, 0.5437, 0.5632], ["F", "4e", 0.3283, 0.5432, 0.0553], ["F", "4e", 0.3889, 0.2464, 0.7536], ["F", "4e", 0.4549, 0.6265, 0.4059], ["F", "4e", 0.4805, 0.6288, 0.92]], "relaxed_in": "r²SCAN+U+rVV10 (U = 2.3 eV on Co)", "starting_structure": "a calculated one from the Materials Project"}, "values": {"magnetic_order": "ferromagnetic", "kind_of_order_is_decided_in_this_method": false, "net_moment_μB_per_formula_unit": 3.0, "magnetisation_T": 0.11, "site_moments_μB": {"Co": 2.65}}, "ground_state": {"method": "r²SCAN+U+rVV10", "program": "dft", "energy_above_hull_meV_per_atom": 0}, "notes_on_the_results": {"notes": ["The magnetic order is undecided, since the lowest states are too close to rank with confidence. One of them has opposed spins and no net moment, and the values are for another. The spins lie 7.1 Å or more apart and hardly couple, so they would be paramagnetic at all but the lowest temperatures.", "The electrons with a U may settle in several states, and this is the lowest that a search found in this cell."]}}